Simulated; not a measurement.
{"formula": "Cu2TcI6", "space_group": "R-3", "property": "magnetic ordering temperature, exchange couplings and magnons", "method": {"name": "r²SCAN+rVV10 fit to collinear orders' energies, with a classical Monte Carlo", "program": "The DFT code and UppASD 6.0.2", "known_error": "On insulators in our tests, it came within a quarter of the measured ordering temperature for 8 of 17, and was mostly too high."}, "notes": ["These values belong to the calculated collinear order, which may well not be the real one, and another order would have others.", "The couplings are from the energies of collinear orders, with the relaxed crystal held. 10 runs were made, in cells of up to 36 atoms. The k-meshes have 16 to 36 points. The order's distortion, which is averaged out of the structure, is left out of these runs too. It lowers the calculated order, so the model can understate that order's stability and its ordering temperature.", "The Curie–Weiss temperature is much rougher than an ordering temperature, and can have the wrong sign where couplings compete.", "A coupling's neighbours are the number of such pairs that an atom of its first site has, on average.", "With the same couplings, quantum spins S would have mean-field and Curie–Weiss temperatures (S + 1)/S times as large as these classical ones.", "The values leave out spin–orbit coupling.", "The remaining notes are on the crystal's structure and ground state.", "r²SCAN binds monovalent Cu in halides too weakly against divalent Cu and the metal, by 0.3 to 0.5 eV for each Cu atom in our tests against measurement. So it makes the real CuCl, CuBr and CuI unstable, and halides with less Cu too stable.", "The ground state's band edges weren't searched for again with spin–orbit coupling, so its gap with that may be too wide. The ground state's two gaps alone don't show whether spin–orbit coupling has inverted the bands.", "Without a U, the gap in r²SCAN+rVV10 of a compound with moments on an open d shell can be several times too narrow.", "With spin–orbit coupling a gap in r²SCAN+rVV10 is usually too narrow, unless the bands are inverted, so it needn't be nearer the real one than the gap without.", "r²SCAN+rVV10 can choose the wrong magnetic order, or give one to a crystal that really has none."], "caution": "Some of these results are doubtful; see the notes after them.", "structure": {"cell": {"a": 7.046, "c": 19.905}, "sites": [["Cu", "6c", 0, 0, 0.2615], ["Tc", "3a", 0, 0, 0], ["I", "18f", 0.0161, 0.3224, 0.081]], "relaxed_in": "r²SCAN+rVV10", "starting_structure": "a calculated one, made by putting other elements into a structure from the Materials Project or the Crystallography Open Database and relaxing it with the learned potential PET-OMat"}, "values": {"neel_temperature_K": null, "mean_field_temperature_K": null, "curie_weiss_temperature_K": -146, "model_keeps_the_order": null, "magnon_bandwidth_meV": null, "mean_spins_with_what_they_induce_μB": {"Tc": 3.0}, "chief_couplings": [{"pair": "Tc–Tc", "distance_Å": 7.05, "neighbours": 6, "spins": "67% opposed", "J_meV": -4.54}, {"pair": "Tc–Tc", "distance_Å": 7.78, "neighbours": 6, "spins": "67% opposed", "J_meV": -1.73}]}, "ground_state": {"method": "r²SCAN+rVV10", "program": "dft", "energy_above_hull_meV_per_atom": 27, "magnetic_order": "antiferromagnetic"}, "notes_on_the_results": {"notes": ["They are fitted to E = −Σ J e·e over pairs of unit vectors, so a positive J favours parallel spins. There are 2 couplings, out to 7.8 Å, which take in those of longer bonds. The fit misses the energies by 0.83 meV per spin, where those energies span 25 meV per spin. So large a misfit could hide weak couplings that matter, so the results are rough.", "All of one atom's couplings add up to: Tc +12.5 meV. In such a sum each counts as positive where it favours this order. In the model, parallel spins lie 25 meV per spin above this order, with the structure held.", "Cooled in UppASD, the model ends in a spiral or canted state, 0.86 meV per spin below this order. That gain is 12.1% of the cooled state's energy. In that state the Tc–Tc pairs at 7.05 Å that are parallel in this order have a mean cosine of 0.00, and the Tc–Tc pairs at 7.05 Å that are opposed in this order have a mean cosine of −0.71. The gain is under twice what the fit misses its own energies by, so it doesn't show which state is really lower.", "In a classical Monte Carlo (UppASD) the cooled state orders at 18 K, against 55 K in mean field. Since that state isn't the collinear order that was calculated, neither of its temperatures is given as a value. In one direction the order has next to no stiffness, so the Monte Carlo's figure depends much on the shape of the sample that was simulated, and isn't given as a value.", "The remaining notes are on the crystal's structure and ground state.", "In its magnetic order, a distortion shifts atoms by up to 0.01 Å, which is averaged out in the structure that is given."]}, "run_times": {"this_property": ["r²SCAN+rVV10 single point, 10 runs (spin-polarised): from 11 s (18 atoms, 32 k-points) to 84 s (36 atoms, 16 k-points) on 16 vCPUs, summing to 6.7 min.", "UppASD, classical Heisenberg Monte Carlo temperature scan with the model's ground state (2 spins and 12 couplings per cell, supercells of some thousands of spins): 21 s on 16 vCPUs (Intel Xeon).", "Together these used 1.9 vCPU-hours."]}}